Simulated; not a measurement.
{"material": "amorphous Mg₀.₇Al₀.₃O₁.₁₅ on Ge", "family": "amorphous insulators on silicon, germanium and other cubic channels", "design": {"channel": "Ge", "host": "Mg", "guest": "Al", "share": 0.3, "nitrogen": 0}, "what": "one periodic stack of amorphous Mg₀.₇Al₀.₃O₁.₁₅ and Ge(001), with two interfaces", "formula": "Al22Mg51Ge88O100", "method": "A stack is periodic, with two abrupt interfaces on Ge(001), and has no native oxide, interlayer, hydrogen or fixed charge. The insulator has just enough extra anions to take the electrons of the faces' cut bonds. The insulator was melted and quenched between the faces by the learned potential PET-MAD, with every mass set to 25 u, under restraints that keep the channel whole, its back bonds free of anions, the anions apart and the film unpolarised. Then r²SCAN relaxed it for up to about eight steps at one k-point, with the channel's inner planes held, and lined up the two sides by the potentials at their atoms. The insulator's edges are medians over 6 cells of the glass alone, which PET-MAD quenched and r²SCAN relaxed. They are from PBE0 with 1/ε∞ of exact exchange, in one snapshot of PET-MAD's zero-point and 300 K vibrations. The channel's edges are HSE06's at r²SCAN's lattice, with the valence edge raised as spin–orbit coupling raises r²SCAN's. The code is our DFT code, but for the channel's lattice and spin–orbit shift and the glass's ε∞, which are VASP's.", "check_against_measurements": {"summary": "This method failed its check, against internal photoemission from one group on 12 channels and photoemission from seven groups on silicon. Between channels, a change in the insulator's conduction edge over the channel's valence edge was 0.68 eV off (root mean square), where 0.5 was allowed and predicting no change gives 0.70. A change of insulator was 0.69 eV off for electrons, against 0.64, and 0.87 for holes, against 0.92. Without silica, both were about twice as far off as predicting no change. Against internal photoemission, the conduction edges of insulators other than silica lay 0.5 eV too low on silicon, on average, and 0.5 eV too high on germanium. Barriers for holes were 0.7 eV too high on average, and Al₂O₃'s and HfO₂'s on silicon 0.9 to 2.3 eV too high. Nine of the alloy channels weren't compared, SiGe among them. The channel's gap, which the barrier for electrons subtracts, is unchecked, as are the density, the permittivity and the bonds.", "properties": {}}, "caveats": ["The potential feels no long-range field, and it sets where the ions near the interface end up, and so the interface's dipole. Melting eight pairs again in r²SCAN moved their mean barriers by up to 0.7 eV, and the standard errors leave that out.", "A stack has a gap if r²SCAN gives it over 0.3 eV at its one k-point. The others are averaged in, and the mean is unsound if they are the majority.", "By our own rule, a cell is partly crystallised if its cations' strongest Bragg peak is over half a perfect crystal's. Glassy ones have 0.15 to 0.4 of it, and some lie between.", "The hybrid's gaps of these glasses can miss those of real films by about 2 eV either way. Silica's is 9.9 eV against a measured 8.9 (Afanas'ev and Stesmans, 2000)."], "this_stack": {"electron_barrier_ev": 2.185, "hole_barrier_ev": 3.346, "r2scan_gap_at_one_k_point_ev": 0.781}, "mean_of_all_stacks": {"electron_barrier_ev": 2.247, "hole_barrier_ev": 3.283, "percent_with_a_gap": 90.0}, "partly_crystallised": false, "strongest_bragg_peak_of_the_cations": 0.161, "mean_atom_of_the_channel_faces": {"bonds_to_insulator_anions": 2.062, "bonds_to_insulator_cations": 0.062, "bonds_along_the_face": 0.0, "share_with_under_four_bonds": 0.0}, "largest_force_left_ev_angstrom": 0.68, "quench_ps": 13.8, "structure_from_learned_potential": {"lattice_angstrom": [[11.361, 0.0, 0.0], [0.0, 11.361, 0.0], [0.0, 0.0, 32.549]], "sites_fractional": [["Ge", 0.0193, 0.0292, 0.4336], ["Ge", 0.2434, 0.2203, 0.4367], ["Ge", 0.0199, 0.509, 0.4353], ["Ge", 0.2152, 0.727, 0.4405], ["Ge", 0.5247, 0.002, 0.4315], ["Ge", 0.7341, 0.2194, 0.4352], ["Ge", 0.51, 0.5399, 0.4397], ["Ge", 0.7446, 0.7271, 0.4348], ["Ge", 0.1315, 0.3665, 0.3942], ["Ge", 0.3787, 0.1149, 0.3918], ["Ge", 0.1177, 0.8707, 0.3948], ["Ge", 0.3726, 0.6404, 0.3941], ["Ge", 0.617, 0.3766, 0.3994], ["Ge", 0.8781, 0.1287, 0.3889], ["Ge", 0.638, 0.8683, 0.3902], ["Ge", 0.8811, 0.618, 0.3915], ["Ge", 0.0029, 0.2547, 0.3482], ["Ge", 0.2476, 0.993, 0.3501], ["Ge", 0.9977, 0.7503, 0.3488], ["Ge", 0.253, 0.5013, 0.3513], ["Ge", 0.4992, 0.252, 0.3511], ["Ge", 0.7546, 0.0, 0.3478], ["Ge", 0.5014, 0.7532, 0.3486], ["Ge", 0.7466, 0.4936, 0.3513], ["Ge", 0.125, 0.125, 0.3054], ["Ge", 0.375, 0.375, 0.3054], ["Ge", 0.125, 0.625, 0.3054], ["Ge", 0.375, 0.875, 0.3054], ["Ge", 0.625, 0.125, 0.3054], ["Ge", 0.875, 0.375, 0.3054], ["Ge", 0.625, 0.625, 0.3054], ["Ge", 0.875, 0.875, 0.3054], ["Ge", 0.0, 0.0, 0.2618], ["Ge", 0.25, 0.25, 0.2618], ["Ge", 0.0, 0.5, 0.2618], ["Ge", 0.25, 0.75, 0.2618], ["Ge", 0.5, 0.0, 0.2618], ["Ge", 0.75, 0.25, 0.2618], ["Ge", 0.5, 0.5, 0.2618], ["Ge", 0.75, 0.75, 0.2618], ["Ge", 0.125, 0.375, 0.2181], ["Ge", 0.375, 0.125, 0.2181], ["Ge", 0.125, 0.875, 0.2181], ["Ge", 0.375, 0.625, 0.2181], ["Ge", 0.625, 0.375, 0.2181], ["Ge", 0.875, 0.125, 0.2181], ["Ge", 0.625, 0.875, 0.2181], ["Ge", 0.875, 0.625, 0.2181], ["Ge", 0.0, 0.25, 0.1745], ["Ge", 0.25, 0.0, 0.1745], ["Ge", 0.0, 0.75, 0.1745], ["Ge", 0.25, 0.5, 0.1745], ["Ge", 0.5, 0.25, 0.1745], ["Ge", 0.75, 0.0, 0.1745], ["Ge", 0.5, 0.75, 0.1745], ["Ge", 0.75, 0.5, 0.1745], ["Ge", 0.125, 0.125, 0.1309], ["Ge", 0.375, 0.375, 0.1309], ["Ge", 0.125, 0.625, 0.1309], ["Ge", 0.375, 0.875, 0.1309], ["Ge", 0.625, 0.125, 0.1309], ["Ge", 0.875, 0.375, 0.1309], ["Ge", 0.625, 0.625, 0.1309], ["Ge", 0.875, 0.875, 0.1309], ["Ge", 0.0047, 0.997, 0.0848], ["Ge", 0.2587, 0.248, 0.0878], ["Ge", 0.9987, 0.5027, 0.0872], ["Ge", 0.2487, 0.7533, 0.0903], ["Ge", 0.4974, 0.0063, 0.0851], ["Ge", 0.7533, 0.253, 0.0873], ["Ge", 0.5028, 0.5001, 0.0855], ["Ge", 0.7482, 0.7572, 0.0857], ["Ge", 0.1319, 0.3738, 0.0481], ["Ge", 0.3981, 0.1537, 0.0389], ["Ge", 0.1613, 0.8938, 0.0433], ["Ge", 0.3737, 0.6375, 0.0469], ["Ge", 0.6509, 0.3943, 0.0438], ["Ge", 0.8812, 0.134, 0.0424], ["Ge", 0.6179, 0.8804, 0.0406], ["Ge", 0.8957, 0.6518, 0.0445], ["Ge", 0.0453, 0.2271, 0.0006], ["Ge", 0.2769, 0.0384, 0.9911], ["Ge", 0.0545, 0.7477, 0.0007], ["Ge", 0.2418, 0.516, 0.0064], ["Ge", 0.5606, 0.2643, 0.9927], ["Ge", 0.7329, 0.0271, 0.0018], ["Ge", 0.4596, 0.782, 0.999], ["Ge", 0.7669, 0.5402, 0.0022], ["Mg", 0.6633, 0.7376, 0.601], ["O", 0.574, 0.3751, 0.8361], ["O", 0.3136, 0.2671, 0.4821], ["O", 0.0813, 0.3086, 0.9542], ["Mg", 0.9914, 0.6786, 0.7078], ["O", 0.7494, 0.9966, 0.5309], ["O", 0.2654, 0.2145, 0.5722], ["O", 0.6444, 0.1363, 0.9755], ["Mg", 0.4536, 0.4887, 0.638], ["Al", 0.5722, 0.3649, 0.5486], ["Al", 0.1525, 0.7782, 0.54], ["O", 0.4361, 0.1323, 0.8678], ["Mg", 0.4427, 0.4593, 0.9265], ["O", 0.6202, 0.9573, 0.6954], ["Mg", 0.561, 0.0588, 0.8354], ["O", 0.9154, 0.3923, 0.5594], ["O", 0.857, 0.0245, 0.6624], ["Mg", 0.9477, 0.2664, 0.601], ["O", 0.6741, 0.4634, 0.5234], ["Al", 0.1591, 0.8763, 0.6511], ["Mg", 0.1419, 0.6444, 0.7718], ["O", 0.5392, 0.159, 0.789], ["Al", 0.2232, 0.1312, 0.6166], ["Mg", 0.0221, 0.4783, 0.9498], ["O", 0.0645, 0.0524, 0.7632], ["Mg", 0.7185, 0.6169, 0.6987], ["Al", 0.612, 0.5263, 0.8534], ["O", 0.479, 0.8652, 0.6288], ["O", 0.5747, 0.3541, 0.9478], ["Mg", 0.4433, 0.8635, 0.5298], ["O", 0.4271, 0.5431, 0.4856], ["Mg", 0.2117, 0.4644, 0.6876], ["Mg", 0.7748, 0.4696, 0.587], ["O", 0.3134, 0.4397, 0.967], ["Mg", 0.8284, 0.1709, 0.8735], ["Mg", 0.8688, 0.1181, 0.5159], ["Al", 0.1186, 0.5784, 0.8617], ["Mg", 0.2466, 0.8508, 0.8366], ["O", 0.8012, 0.7502, 0.4842], ["Al", 0.7079, 0.0632, 0.6706], ["O", 0.1662, 0.1521, 0.8739], ["O", 0.8573, 0.4568, 0.9675], ["Mg", 0.61, 0.6672, 0.9211], ["O", 0.981, 0.6387, 0.8501], ["Mg", 0.7699, 0.0221, 0.5894], ["Al", 0.3913, 0.1729, 0.7733], ["O", 0.9179, 0.1121, 0.5742], ["Mg", 0.4246, 0.8513, 0.9168], ["Al", 0.4852, 0.404, 0.7192], ["O", 0.3876, 0.52, 0.7], ["O", 0.2781, 0.4334, 0.6274], ["O", 0.9081, 0.8391, 0.7081], ["O", 0.8116, 0.246, 0.4812], ["O", 0.7914, 0.8551, 0.6113], ["O", 0.715, 0.0509, 0.8623], ["O", 0.1995, 0.4532, 0.5469], ["O", 0.105, 0.0827, 0.9871], ["Mg", 0.7811, 0.6557, 0.7943], ["O", 0.7202, 0.7241, 0.7426], ["Mg", 0.9247, 0.4622, 0.7711], ["Mg", 0.2564, 0.3012, 0.9358], ["Mg", 0.2023, 0.3766, 0.8014], ["O", 0.8007, 0.9604, 0.9583], ["Al", 0.3695, 0.7721, 0.6088], ["Mg", 0.0378, 0.4997, 0.5382], ["O", 0.5569, 0.2248, 0.5298], ["O", 0.5613, 0.7292, 0.5467], ["O", 0.2528, 0.7515, 0.6444], ["Mg", 0.9724, 0.9942, 0.9539], ["O", 0.6479, 0.1055, 0.6227], ["O", 0.1546, 0.9255, 0.7009], ["Al", 0.5432, 0.826, 0.6791], ["O", 0.9539, 0.2132, 0.7142], ["O", 0.3229, 0.0231, 0.7681], ["Mg", 0.3573, 0.63, 0.8471], ["Mg", 0.9991, 0.7899, 0.8192], ["O", 0.0725, 0.9054, 0.8602], ["O", 0.3593, 0.35, 0.8911], ["O", 0.041, 0.3547, 0.7922], ["Al", 0.0732, 0.2714, 0.6831], ["O", 0.7987, 0.0082, 0.7517], ["O", 0.2156, 0.6947, 0.8782], ["O", 0.718, 0.5359, 0.893], ["O", 0.8433, 0.8319, 0.8023], ["O", 0.6313, 0.6491, 0.8233], ["O", 0.4338, 0.8004, 0.716], ["O", 0.8577, 0.3298, 0.8888], ["O", 0.3579, 0.1248, 0.642], ["Mg", 0.4602, 0.5897, 0.5455], ["Al", 0.8782, 0.8716, 0.6559], ["O", 0.6713, 0.63, 0.9759], ["Mg", 0.7023, 0.9518, 0.9094], ["Mg", 0.436, 0.8771, 0.7693], ["Mg", 0.0245, 0.9825, 0.5872], ["O", 0.399, 0.6203, 0.6012], ["Al", 0.4354, 0.2862, 0.8502], ["O", 0.8353, 0.4262, 0.718], ["Al", 0.8975, 0.4579, 0.6694], ["Mg", 0.3088, 0.4293, 0.5006], ["O", 0.7873, 0.4794, 0.8097], ["O", 0.3029, 0.129, 0.945], ["O", 0.1313, 0.1229, 0.4544], ["Al", 0.1794, 0.9581, 0.7531], ["Mg", 0.2219, 0.584, 0.5991], ["O", 0.4586, 0.712, 0.9511], ["Mg", 0.827, 0.3957, 0.5071], ["O", 0.6175, 0.6986, 0.6595], ["O", 0.486, 0.5717, 0.8834], ["Mg", 0.3893, 0.17, 0.5319], ["O", 0.6987, 0.1949, 0.6981], ["O", 0.2921, 0.9314, 0.8904], ["O", 0.5096, 0.3514, 0.6681], ["O", 0.6329, 0.6292, 0.4557], ["O", 0.0444, 0.4207, 0.6686], ["Al", 0.3021, 0.088, 0.8913], ["O", 0.2089, 0.2968, 0.7044], ["O", 0.6315, 0.1078, 0.4522], ["O", 0.2112, 0.7862, 0.4896], ["O", 0.5868, 0.931, 0.7948], ["O", 0.3327, 0.2745, 0.8096], ["Al", 0.8091, 0.2727, 0.7237], ["O", 0.0137, 0.8559, 0.5464], ["O", 0.8242, 0.3591, 0.636], ["O", 0.7929, 0.6384, 0.5727], ["O", 0.0715, 0.4581, 0.892], ["O", 0.3979, 0.7828, 0.821], ["O", 0.9665, 0.631, 0.7657], ["O", 0.7805, 0.2602, 0.7765], ["Mg", 0.145, 0.8239, 0.9076], ["Mg", 0.3196, 0.684, 0.6996], ["Mg", 0.5698, 0.7984, 0.8333], ["O", 0.3735, 0.9095, 0.9751], ["O", 0.8748, 0.6104, 0.6673], ["O", 0.5868, 0.837, 0.8944], ["O", 0.9395, 0.0029, 0.4778], ["Mg", 0.3609, 0.2497, 0.6796], ["Al", 0.8014, 0.8503, 0.749], ["Mg", 0.633, 0.063, 0.7508], ["Mg", 0.7397, 0.3964, 0.9268], ["O", 0.2151, 0.5451, 0.8177], ["O", 0.4597, 0.0209, 0.5541], ["Mg", 0.9873, 0.1972, 0.7809], ["Mg", 0.811, 0.9994, 0.8128], ["O", 0.6135, 0.4082, 0.5986], ["O", 0.4885, 0.9446, 0.4789], ["O", 0.1196, 0.6037, 0.981], ["Mg", 0.9362, 0.73, 0.5881], ["Mg", 0.0263, 0.2814, 0.8962], ["Mg", 0.8702, 0.8821, 0.5108], ["Mg", 0.8748, 0.4946, 0.8632], ["O", 0.958, 0.4827, 0.4835], ["Mg", 0.652, 0.2907, 0.6421], ["O", 0.1581, 0.8212, 0.7844], ["Mg", 0.4823, 0.0376, 0.6132], ["Mg", 0.6982, 0.6443, 0.5196], ["O", 0.4192, 0.2696, 0.7336], ["O", 0.1506, 0.5855, 0.4524], ["O", 0.9609, 0.1021, 0.9085], ["O", 0.0145, 0.835, 0.6331], ["Mg", 0.5976, 0.0616, 0.5156], ["Al", 0.0438, 0.0566, 0.8642], ["Mg", 0.9538, 0.0294, 0.7171], ["O", 0.0893, 0.2007, 0.6345], ["O", 0.0899, 0.6511, 0.5666], ["Al", 0.2862, 0.3648, 0.5793], ["O", 0.9363, 0.1117, 0.8303], ["O", 0.6049, 0.439, 0.7492], ["O", 0.1786, 0.9841, 0.6117], ["O", 0.4187, 0.4095, 0.552], ["Al", 0.6785, 0.3738, 0.7908], ["O", 0.0391, 0.8306, 0.954], ["O", 0.2981, 0.8014, 0.5615], ["O", 0.163, 0.6213, 0.7133]]}, "structure_after_r2scan": {"lattice_angstrom": [[11.361, 0.0, 0.0], [0.0, 11.361, 0.0], [0.0, 0.0, 32.549]], "sites_fractional": [["Ge", 0.0105, 0.0239, 0.434], ["Ge", 0.2391, 0.2102, 0.4371], ["Ge", 0.0103, 0.5037, 0.4364], ["Ge", 0.2067, 0.7252, 0.4405], ["Ge", 0.5191, 0.9954, 0.4312], ["Ge", 0.7274, 0.2131, 0.4367], ["Ge", 0.5037, 0.5319, 0.4395], ["Ge", 0.7381, 0.7193, 0.4351], ["Ge", 0.1283, 0.3635, 0.3962], ["Ge", 0.3755, 0.1107, 0.3915], ["Ge", 0.1119, 0.8685, 0.3948], ["Ge", 0.3682, 0.6371, 0.3951], ["Ge", 0.613, 0.3709, 0.4005], ["Ge", 0.873, 0.1276, 0.3896], ["Ge", 0.6348, 0.8642, 0.3907], ["Ge", 0.8755, 0.6136, 0.3916], ["Ge", 0.0012, 0.2524, 0.3485], ["Ge", 0.2439, 0.9901, 0.3495], ["Ge", 0.994, 0.7467, 0.3485], ["Ge", 0.2492, 0.4988, 0.3515], ["Ge", 0.4971, 0.2486, 0.3507], ["Ge", 0.7521, 0.9974, 0.3478], ["Ge", 0.4981, 0.7492, 0.3486], ["Ge", 0.7422, 0.4897, 0.3509], ["Ge", 0.125, 0.125, 0.3054], ["Ge", 0.375, 0.375, 0.3054], ["Ge", 0.125, 0.625, 0.3054], ["Ge", 0.375, 0.875, 0.3054], ["Ge", 0.625, 0.125, 0.3054], ["Ge", 0.875, 0.375, 0.3054], ["Ge", 0.625, 0.625, 0.3054], ["Ge", 0.875, 0.875, 0.3054], ["Ge", 0.0, 0.0, 0.2618], ["Ge", 0.25, 0.25, 0.2618], ["Ge", 0.0, 0.5, 0.2618], ["Ge", 0.25, 0.75, 0.2618], ["Ge", 0.5, 0.0, 0.2618], ["Ge", 0.75, 0.25, 0.2618], ["Ge", 0.5, 0.5, 0.2618], ["Ge", 0.75, 0.75, 0.2618], ["Ge", 0.125, 0.375, 0.2181], ["Ge", 0.375, 0.125, 0.2181], ["Ge", 0.125, 0.875, 0.2181], ["Ge", 0.375, 0.625, 0.2181], ["Ge", 0.625, 0.375, 0.2181], ["Ge", 0.875, 0.125, 0.2181], ["Ge", 0.625, 0.875, 0.2181], ["Ge", 0.875, 0.625, 0.2181], ["Ge", 0.0, 0.25, 0.1745], ["Ge", 0.25, 0.0, 0.1745], ["Ge", 0.0, 0.75, 0.1745], ["Ge", 0.25, 0.5, 0.1745], ["Ge", 0.5, 0.25, 0.1745], ["Ge", 0.75, 0.0, 0.1745], ["Ge", 0.5, 0.75, 0.1745], ["Ge", 0.75, 0.5, 0.1745], ["Ge", 0.125, 0.125, 0.1309], ["Ge", 0.375, 0.375, 0.1309], ["Ge", 0.125, 0.625, 0.1309], ["Ge", 0.375, 0.875, 0.1309], ["Ge", 0.625, 0.125, 0.1309], ["Ge", 0.875, 0.375, 0.1309], ["Ge", 0.625, 0.625, 0.1309], ["Ge", 0.875, 0.875, 0.1309], ["Ge", 0.0037, 0.9941, 0.0854], ["Ge", 0.2574, 0.2485, 0.088], ["Ge", 0.9992, 0.4999, 0.0874], ["Ge", 0.2495, 0.7504, 0.089], ["Ge", 0.4957, 0.0048, 0.0858], ["Ge", 0.7509, 0.252, 0.0881], ["Ge", 0.5006, 0.5001, 0.0855], ["Ge", 0.7478, 0.754, 0.0861], ["Ge", 0.1268, 0.3672, 0.0469], ["Ge", 0.3873, 0.1441, 0.0391], ["Ge", 0.1512, 0.8844, 0.0418], ["Ge", 0.3685, 0.6294, 0.0433], ["Ge", 0.6423, 0.3861, 0.0438], ["Ge", 0.8712, 0.124, 0.0443], ["Ge", 0.6117, 0.8731, 0.0418], ["Ge", 0.8877, 0.6396, 0.0441], ["Ge", 0.0315, 0.2138, 0.0033], ["Ge", 0.265, 0.0291, 0.9923], ["Ge", 0.0448, 0.7328, 0.0008], ["Ge", 0.2349, 0.5039, 0.0024], ["Ge", 0.5484, 0.2507, 0.9951], ["Ge", 0.7243, 0.0165, 0.0032], ["Ge", 0.4551, 0.7813, 0.9979], ["Ge", 0.7598, 0.5258, 0.0018], ["Mg", 0.6525, 0.7119, 0.6021], ["O", 0.5557, 0.3618, 0.8319], ["O", 0.3103, 0.2455, 0.4834], ["O", 0.0526, 0.2882, 0.9554], ["Mg", 0.974, 0.6537, 0.7124], ["O", 0.742, 0.9799, 0.5322], ["O", 0.2606, 0.1927, 0.5757], ["O", 0.6376, 0.1281, 0.9783], ["Mg", 0.4464, 0.474, 0.6402], ["Al", 0.568, 0.3427, 0.5493], ["Al", 0.1458, 0.7655, 0.5405], ["O", 0.4177, 0.1003, 0.8736], ["Mg", 0.4251, 0.4163, 0.9208], ["O", 0.6458, 0.8928, 0.6955], ["Mg", 0.5412, 0.0147, 0.8426], ["O", 0.9067, 0.3746, 0.5621], ["O", 0.8545, 0.0002, 0.6645], ["Mg", 0.9398, 0.2453, 0.6043], ["O", 0.6532, 0.4521, 0.5218], ["Al", 0.1498, 0.8416, 0.6499], ["Mg", 0.1428, 0.6085, 0.7727], ["O", 0.5033, 0.1413, 0.8033], ["Al", 0.2177, 0.1013, 0.6182], ["Mg", 0.0108, 0.4593, 0.9483], ["O", 0.0633, 0.0087, 0.764], ["Mg", 0.6903, 0.5701, 0.703], ["Al", 0.5869, 0.5046, 0.8543], ["O", 0.4806, 0.8315, 0.6297], ["O", 0.5578, 0.3328, 0.9483], ["Mg", 0.4365, 0.8449, 0.529], ["O", 0.4184, 0.5249, 0.4848], ["Mg", 0.2024, 0.4308, 0.6887], ["Mg", 0.7753, 0.4499, 0.5949], ["O", 0.2941, 0.4245, 0.961], ["Mg", 0.805, 0.1761, 0.8544], ["Mg", 0.8568, 0.107, 0.5181], ["Al", 0.1115, 0.5546, 0.8657], ["Mg", 0.2309, 0.8301, 0.837], ["O", 0.7968, 0.7386, 0.4846], ["Al", 0.7044, 0.0291, 0.6766], ["O", 0.1444, 0.1349, 0.8745], ["O", 0.8449, 0.443, 0.9654], ["Mg", 0.5914, 0.6349, 0.9234], ["O", 0.9678, 0.6051, 0.8589], ["Mg", 0.7577, 0.9998, 0.5917], ["Al", 0.3696, 0.1413, 0.7725], ["O", 0.9044, 0.095, 0.5764], ["Mg", 0.4149, 0.8558, 0.9151], ["Al", 0.4757, 0.3772, 0.7184], ["O", 0.3747, 0.4905, 0.7018], ["O", 0.2655, 0.4178, 0.628], ["O", 0.8861, 0.8113, 0.7103], ["O", 0.8023, 0.2375, 0.4833], ["O", 0.781, 0.8305, 0.6125], ["O", 0.7092, 0.0391, 0.8568], ["O", 0.192, 0.4296, 0.5467], ["O", 0.085, 0.0686, 0.9895], ["Mg", 0.7581, 0.6349, 0.792], ["O", 0.6909, 0.6948, 0.7415], ["Mg", 0.9291, 0.4369, 0.777], ["Mg", 0.2183, 0.2996, 0.9262], ["Mg", 0.1897, 0.3451, 0.8288], ["O", 0.786, 0.9475, 0.9594], ["Al", 0.3679, 0.7451, 0.6076], ["Mg", 0.0311, 0.4805, 0.5393], ["O", 0.5528, 0.2038, 0.5297], ["O", 0.5557, 0.7118, 0.5464], ["O", 0.2462, 0.7187, 0.6416], ["Mg", 0.9577, 0.98, 0.9551], ["O", 0.6384, 0.0732, 0.6292], ["O", 0.153, 0.8771, 0.7008], ["Al", 0.5408, 0.7799, 0.6799], ["O", 0.955, 0.1762, 0.7206], ["O", 0.3149, 0.9916, 0.765], ["Mg", 0.3431, 0.6154, 0.8492], ["Mg", 0.9799, 0.7479, 0.8152], ["O", 0.0508, 0.8798, 0.8571], ["O", 0.338, 0.3209, 0.8814], ["O", 0.0379, 0.3264, 0.8015], ["Al", 0.0694, 0.2325, 0.6852], ["O", 0.7829, 0.9925, 0.7526], ["O", 0.2012, 0.6763, 0.8807], ["O", 0.6937, 0.509, 0.8939], ["O", 0.8214, 0.802, 0.7991], ["O", 0.6153, 0.6271, 0.8254], ["O", 0.4253, 0.7685, 0.7152], ["O", 0.842, 0.3129, 0.8873], ["O", 0.3519, 0.0877, 0.6435], ["Mg", 0.4646, 0.5645, 0.5441], ["Al", 0.8661, 0.8461, 0.6577], ["O", 0.6586, 0.6139, 0.9775], ["Mg", 0.7017, 0.9514, 0.9069], ["Mg", 0.4289, 0.8524, 0.7673], ["Mg", 0.0114, 0.9674, 0.5911], ["O", 0.3965, 0.5948, 0.5986], ["Al", 0.4246, 0.2398, 0.8429], ["O", 0.84, 0.3797, 0.7276], ["Al", 0.8896, 0.419, 0.678], ["Mg", 0.3079, 0.406, 0.5026], ["O", 0.777, 0.4599, 0.8081], ["O", 0.2763, 0.1209, 0.9463], ["O", 0.1244, 0.1157, 0.4537], ["Al", 0.1757, 0.9154, 0.7518], ["Mg", 0.2156, 0.5685, 0.5994], ["O", 0.4607, 0.7203, 0.9489], ["Mg", 0.8145, 0.3877, 0.51], ["O", 0.5967, 0.6447, 0.6582], ["O", 0.4664, 0.5492, 0.886], ["Mg", 0.3853, 0.1506, 0.5348], ["O", 0.6916, 0.1634, 0.7035], ["O", 0.2639, 0.9145, 0.893], ["O", 0.4991, 0.3265, 0.6671], ["O", 0.6248, 0.6231, 0.4555], ["O", 0.0357, 0.3808, 0.673], ["Al", 0.2783, 0.0708, 0.894], ["O", 0.2095, 0.2556, 0.7038], ["O", 0.6285, 0.0973, 0.452], ["O", 0.1993, 0.7857, 0.4895], ["O", 0.5754, 0.9156, 0.7922], ["O", 0.3008, 0.2343, 0.8075], ["Al", 0.8078, 0.2293, 0.7317], ["O", 0.0057, 0.8426, 0.548], ["O", 0.8172, 0.3287, 0.6416], ["O", 0.7866, 0.615, 0.5737], ["O", 0.0958, 0.4194, 0.8945], ["O", 0.3875, 0.767, 0.8231], ["O", 0.9653, 0.6074, 0.772], ["O", 0.7374, 0.2271, 0.7821], ["Mg", 0.1213, 0.8051, 0.9064], ["Mg", 0.3031, 0.6573, 0.6994], ["Mg", 0.5608, 0.7811, 0.8315], ["O", 0.3715, 0.9099, 0.9759], ["O", 0.8557, 0.5679, 0.6765], ["O", 0.5691, 0.857, 0.8875], ["O", 0.9313, 0.9962, 0.4785], ["Mg", 0.3629, 0.2122, 0.6809], ["Al", 0.7544, 0.8346, 0.7435], ["Mg", 0.6306, 0.086, 0.7649], ["Mg", 0.725, 0.3706, 0.9277], ["O", 0.2067, 0.5218, 0.8224], ["O", 0.4562, 0.9991, 0.5555], ["Mg", 0.0288, 0.1667, 0.7811], ["Mg", 0.8124, 0.9679, 0.8118], ["O", 0.6195, 0.3742, 0.5984], ["O", 0.4812, 0.9352, 0.4783], ["O", 0.1074, 0.5898, 0.9794], ["Mg", 0.9277, 0.7138, 0.5866], ["Mg", 0.9964, 0.2433, 0.8993], ["Mg", 0.8661, 0.8714, 0.5112], ["Mg", 0.8458, 0.4791, 0.8633], ["O", 0.9475, 0.473, 0.4845], ["Mg", 0.646, 0.2598, 0.6446], ["O", 0.1563, 0.7843, 0.7844], ["Mg", 0.4778, 0.0051, 0.6149], ["Mg", 0.6937, 0.6306, 0.52], ["O", 0.4322, 0.2315, 0.7346], ["O", 0.1374, 0.5868, 0.4513], ["O", 0.9408, 0.0737, 0.9067], ["O", 0.002, 0.805, 0.6348], ["Mg", 0.591, 0.0419, 0.5159], ["Al", 0.0252, 0.0316, 0.8633], ["Mg", 0.9417, 0.9924, 0.7216], ["O", 0.0804, 0.1658, 0.6359], ["O", 0.0836, 0.6349, 0.5653], ["Al", 0.2779, 0.345, 0.581], ["O", 0.9324, 0.0932, 0.826], ["O", 0.6011, 0.4284, 0.7437], ["O", 0.1695, 0.9546, 0.6123], ["O", 0.4133, 0.3845, 0.5534], ["Al", 0.6631, 0.3658, 0.7886], ["O", 0.0223, 0.8153, 0.9549], ["O", 0.2938, 0.7811, 0.5611], ["O", 0.1487, 0.5891, 0.7135]]}, "definitions": "The barrier for holes is the channel's valence edge less the insulator's, and that for electrons is the insulator's conduction edge less the channel's. By our own rule, the glass's valence edge passes over one filled level for every 20 anions, which in oxides usually puts it 0.2 to 0.7 eV under the highest, and with nitrogen can put it further. Its conduction edge passes over up to as many empty levels that are spread over fewer than ten atoms.", "run_times": ["r²SCAN and HSE06 on the channel's crystal in our DFT code (8 atoms): 44 s on 16 vCPUs (Intel Xeon).", "melt, quench and vibrations of the glass with PET-MAD, 6 runs (129 atoms): 3,215 to 3,412 s each on 4 vCPUs (AMD EPYC).", "r²SCAN relaxation of the glass in our DFT code, 6 runs (129 atoms): 93 to 545 s each on 16 vCPUs (AMD EPYC, Intel Xeon).", "levels of the glass in our DFT code, once with HSE06 and twice with dielectric-dependent PBE0, 6 runs (129 atoms): 276 to 616 s each on 16 vCPUs (AMD EPYC, Intel Xeon).", "melt and quench of the insulator on the channel with PET-MAD, 10 runs (261 atoms): 634 to 2,648 s each on 16 vCPUs (AMD EPYC, Intel Xeon).", "r²SCAN relaxation of the stack in our DFT code, 10 runs (261 atoms): 239 to 465 s each on 16 vCPUs (AMD EPYC, Intel Xeon)."]}